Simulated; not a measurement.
{"material": "amorphous Zr₄₆La₂₄Hf₂₁Al₉ oxide", "family": "amorphous high-κ oxides", "design": {"base": "Zr", "second": "Hf", "second_percent": 21, "third": "Al", "third_percent": 9, "fourth": "La", "fourth_percent": 24, "nitrogen": 0}, "nominal_atomic_percent": {"Al": 3.17, "Hf": 7.41, "La": 8.47, "O": 64.73, "Zr": 16.23}, "method": "One cell of this glass, which learned potentials quenched from the melt and DFT then relaxed. One cell's values scatter about the glass's. Springs kept the hot anions from pairing. So fast a quench leaves more disorder than a real glass has, and the composition may really crystallise or unmix. VASP then calculated the cells in r²SCAN+rVV10 at one k-point, without spin. A cell counts as relaxed if no force is over 0.15 eV/Å. A learned potential proposes how the ions follow a strain or a field, and directions in which it slides are pinned. That can leave one cell's modulus a fifth too high. The moduli are Voigt's averages, an upper bound. Neighbours are counted within 1.32 times the cation's usual distance to its three nearest anions, and their means are over the cations. The mean bond length averages each kind of bond's median. The formation energy is from the elements' crystals and molecules, whose runs had their own cutoff and k-meshes, with no correction. The electrons' responses are plain r²SCAN's. The spectrum is of independent electrons on a finer mesh, with the empty bands raised by HSE06's shift. Tauc's line is fitted where α is 30,000 to 200,000 per cm, and no gap is given where it ends well below the cells' lowest transitions. The index is at 633 nm, from ε∞ in a finite field, with that spectrum's dispersion.", "check_against_measurements": {"summary": "Against measurements on dense films and bulk glasses of oxides and oxynitrides, this method's mean error, and its root-mean-square error in a change, were: density 1% low and 5% (45 cases); Young's modulus 18% low and 21% (29 cases); index 1% high and 3% (34 cases); dielectric constant κ 3% low and 37% (76 cases); Tauc gap 13% low and 23% (31 cases, and 1 with no value). Over amorphous materials of all sorts, they were 1% high and 2% for 50 bond lengths, and 1% high and 13% for 53 coordination numbers. No formation energy or thermal conductivity was compared.", "properties": {"density": {"bar": "met", "least_change_taken_as_resolved": "12%"}, "Young's modulus": {"bar": "missed, with an error in a change of 21% (23% among films), against a bar of 11% and 64% for predicting no change", "least_change_taken_as_resolved": "26%"}, "refractive index": {"bar": "missed, with an error in a change of 4.1% among films, against a bar of 3.5% and 19% for predicting no change", "least_change_taken_as_resolved": "7%"}, "dielectric constant κ": {"bar": "missed, with an error in a change of 37% (45% among films), against a bar of 15% and 90% for predicting no change", "least_change_taken_as_resolved": "57%"}, "Tauc gap": {"bar": "missed, with an error in a change of 23%, against a bar of 9% and 39% for predicting no change", "least_change_taken_as_resolved": "26%"}, "mean bond length": {"bar": "missed, with an error in a change of 2.7% among films, against a bar of 2% and 22% for predicting no change", "least_change_taken_as_resolved": "4%"}, "mean coordination number": {"bar": "missed, with an error in a change of 13% (15% among films), against a bar of 10% and 69% for predicting no change", "least_change_taken_as_resolved": "17%"}}}, "known_limit": "In the comparison with measurements, five of nine films with much La or Zr had a calculated κ of 1.6 to 1.8 times the measured one, though two of LaLuO₃ had a third too little. So a rise in κ that comes from adding either may not be real.", "atoms_in_the_cell": {"Al": 4, "Hf": 7, "La": 8, "O": 64, "Zr": 16}, "density_g_per_cm3": 6.333, "youngs_modulus_gpa": 134.562, "mean_coordination": 6.286, "mean_bond_length_angstrom": 2.186, "formation_energy_ev_per_atom": -3.685, "static_dielectric_constant": 20.989, "refractive_index": 2.089, "tauc_gap_ev": 5.302, "bulk_modulus_gpa": 127.594, "shear_modulus_gpa": 50.808, "electronic_dielectric_constant": 4.234, "hse06_gap_between_levels_at_gamma_ev": 5.183, "failures": [], "structure_from_the_learned_potential": {"cubic_cell_side_angstrom": 10.92, "positions_angstrom": {"Al": [[9.456, 9.94, 1.2], [8.183, 7.693, 0.281], [5.418, 0.584, 8.681], [2.122, 4.135, 4.085]], "Hf": [[3.685, 7.736, 2.601], [10.26, 1.422, 4.173], [2.528, 1.599, 5.346], [1.391, 9.842, 3.27], [9.513, 6.858, 7.505], [2.76, 10.372, 10.66], [5.823, 6.624, 5.385]], "La": [[8.704, 4.745, 4.845], [9.672, 4.417, 1.149], [2.385, 5.872, 7.47], [10.21, 3.021, 7.88], [0.458, 9.93, 6.83], [6.334, 5.641, 2.081], [8.658, 8.864, 4.14], [6.077, 10.061, 0.963]], "O": [[10.175, 2.583, 10.292], [10.372, 2.245, 2.283], [3.767, 10.898, 6.122], [2.728, 6.476, 9.906], [5.123, 8.511, 5.756], [4.042, 6.104, 1.231], [8.762, 4.986, 7.738], [2.147, 2.839, 1.339], [6.534, 3.684, 8.334], [8.163, 8.861, 1.81], [1.493, 9.169, 9.713], [9.976, 8.297, 0.25], [4.582, 6.407, 3.83], [5.365, 3.196, 1.494], [6.375, 10.55, 7.571], [8.209, 1.452, 3.92], [1.35, 3.99, 8.465], [7.848, 3.977, 2.791], [5.31, 8.943, 2.882], [3.597, 3.678, 10.167], [4.149, 0.673, 0.651], [1.586, 7.896, 2.299], [0.982, 2.816, 4.578], [1.945, 5.178, 2.688], [5.8, 5.368, 10.153], [6.34, 1.141, 10.041], [4.931, 5.672, 7.221], [3.52, 3.054, 4.031], [4.645, 2.12, 8.426], [9.54, 10.774, 5.518], [7.654, 2.961, 0.209], [0.666, 5.54, 0.282], [6.303, 7.712, 0.453], [7.775, 9.778, 10.062], [3.068, 8.973, 4.075], [10.135, 0.102, 10.887], [7.353, 6.761, 4.096], [3.188, 0.526, 3.6], [7.362, 7.123, 6.887], [9.4, 2.54, 5.755], [8.645, 1.212, 8.121], [2.388, 8.308, 7.117], [8.091, 7.143, 9.349], [5.407, 8.03, 8.649], [9.28, 8.91, 7.488], [8.262, 6.07, 0.94], [10.178, 6.501, 5.723], [3.246, 3.201, 6.62], [1.831, 1.183, 9.974], [6.431, 4.628, 5.461], [1.807, 5.488, 5.214], [6.085, 1.873, 5.847], [8.026, 0.527, 1.266], [1.42, 1.346, 7.206], [5.656, 0.86, 2.894], [1.613, 10.781, 1.416], [0.284, 8.589, 4.551], [4.069, 10.426, 9.026], [1.006, 0.253, 4.815], [3.788, 8.732, 0.603], [6.936, 10.241, 4.949], [10.263, 10.371, 2.77], [10.133, 5.704, 3.188], [0.258, 6.818, 8.561]], "Zr": [[4.629, 7.158, 10.371], [0.519, 1.522, 0.687], [6.809, 5.698, 8.368], [5.627, 3.19, 10.217], [2.583, 2.459, 8.585], [0.709, 6.662, 3.912], [7.226, 2.095, 2.298], [7.413, 8.942, 8.333], [4.078, 9.214, 7.285], [2.484, 4.842, 0.665], [5.29, 3.438, 6.66], [8.477, 1.197, 10.194], [3.85, 1.91, 2.202], [4.926, 10.263, 4.359], [0.723, 7.48, 10.386], [7.809, 0.856, 6.044]]}}, "structure_relaxed_by_dft": {"cubic_cell_side_angstrom": 10.91, "positions_angstrom": {"Al": [[9.418, 9.958, 1.209], [8.176, 7.713, 0.249], [5.415, 0.581, 8.674], [2.152, 4.133, 4.081]], "Hf": [[3.66, 7.711, 2.593], [10.256, 1.418, 4.159], [2.523, 1.584, 5.343], [1.387, 9.832, 3.26], [9.507, 6.846, 7.519], [2.76, 10.367, 10.654], [5.804, 6.615, 5.383]], "La": [[8.696, 4.743, 4.854], [9.659, 4.418, 1.15], [2.359, 5.877, 7.48], [10.19, 3.022, 7.867], [0.457, 9.918, 6.833], [6.348, 5.66, 2.074], [8.663, 8.841, 4.141], [6.059, 10.046, 0.96]], "O": [[10.159, 2.585, 10.277], [10.331, 2.248, 2.268], [3.751, 10.886, 6.123], [2.73, 6.462, 9.902], [5.119, 8.505, 5.751], [4.058, 6.101, 1.223], [8.749, 4.974, 7.714], [2.139, 2.851, 1.361], [6.523, 3.668, 8.327], [8.151, 8.85, 1.821], [1.502, 9.163, 9.693], [9.961, 8.321, 0.248], [4.578, 6.393, 3.827], [5.365, 3.204, 1.502], [6.363, 10.544, 7.556], [8.197, 1.442, 3.917], [1.339, 3.987, 8.46], [7.839, 3.98, 2.803], [5.28, 8.924, 2.87], [3.589, 3.663, 10.158], [4.151, 0.689, 0.636], [1.567, 7.908, 2.267], [1.0, 2.808, 4.534], [1.996, 5.219, 2.706], [5.795, 5.36, 10.136], [6.343, 1.131, 10.031], [4.904, 5.662, 7.203], [3.543, 3.044, 4.045], [4.638, 2.11, 8.422], [9.531, 10.773, 5.503], [7.647, 2.952, 0.219], [0.67, 5.541, 0.303], [6.301, 7.712, 0.437], [7.775, 9.722, 10.057], [3.051, 8.949, 4.075], [10.129, 0.105, 10.877], [7.346, 6.759, 4.109], [3.182, 0.517, 3.597], [7.354, 7.118, 6.878], [9.402, 2.549, 5.736], [8.636, 1.197, 8.111], [2.372, 8.298, 7.099], [8.095, 7.135, 9.317], [5.397, 8.014, 8.626], [9.26, 8.892, 7.439], [8.268, 6.083, 0.91], [10.209, 6.481, 5.737], [3.23, 3.176, 6.62], [1.825, 1.179, 9.968], [6.437, 4.63, 5.483], [1.819, 5.462, 5.227], [6.064, 1.869, 5.829], [8.03, 0.507, 1.261], [1.397, 1.334, 7.204], [5.652, 0.861, 2.889], [1.621, 10.788, 1.419], [0.274, 8.586, 4.539], [4.076, 10.404, 9.028], [1.008, 0.25, 4.807], [3.778, 8.725, 0.599], [6.927, 10.219, 4.942], [10.259, 10.383, 2.765], [10.136, 5.7, 3.186], [0.248, 6.827, 8.592]], "Zr": [[4.623, 7.151, 10.353], [0.52, 1.527, 0.682], [6.793, 5.68, 8.35], [5.62, 3.18, 10.216], [2.578, 2.455, 8.58], [0.712, 6.649, 3.941], [7.231, 2.094, 2.297], [7.399, 8.929, 8.297], [4.067, 9.206, 7.277], [2.492, 4.841, 0.67], [5.272, 3.43, 6.654], [8.475, 1.195, 10.181], [3.86, 1.908, 2.208], [4.919, 10.243, 4.351], [0.725, 7.493, 10.423], [7.795, 0.849, 6.026]]}}, "run_times": ["melt and quench on the learned potential PET-MAD-S 1.6 (with VASP's single points, to correct its pressure), 6 runs (97 to 102 atoms): 4,894 to 6,833 s each on 4 vCPUs (AMD EPYC, Intel Xeon).", "r²SCAN+rVV10 relaxation in VASP, 6 runs (97 to 102 atoms): 397 to 1,290 s each on 16 vCPUs (AMD EPYC, Intel Xeon).", "r²SCAN response to a field in VASP, 4 runs (97 to 99 atoms): 2,687 to 4,079 s each on 16 vCPUs (AMD EPYC).", "r²SCAN+rVV10 force constants in VASP, 4 runs (97 to 99 atoms): 600 to 929 s each on 16 vCPUs (AMD EPYC, Intel Xeon).", "r²SCAN+rVV10 elastic constants in VASP, 6 runs (97 to 102 atoms): 1,330 to 2,524 s each on 16 vCPUs (AMD EPYC, Intel Xeon).", "HSE06 levels in VASP, 4 runs (97 to 99 atoms): 359 to 545 s each on 16 vCPUs (AMD EPYC, Intel Xeon).", "r²SCAN optical spectrum in VASP, 4 runs (97 to 99 atoms): 748 to 1,158 s each on 16 vCPUs (AMD EPYC, Intel Xeon).", "r²SCAN response to a field in VASP (again, by damped steps, as the Born charges had missed their sum rule) (99 atoms): 3,556 s on 16 vCPUs (AMD EPYC)."]}